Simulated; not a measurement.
{"formula": "Cs2LiBiCl6", "space_group": "Fm-3m", "property": "electric field gradients and quadrupole couplings", "method": {"name": "r²SCAN+rVV10", "program": "dft", "known_error": "In our tests on 74 crystals, 83 quadrupole couplings of various elements lay typically 10% from the measured ones, and within 25% four times in five, though small ones can be far off."}, "notes": ["The gradients are for atoms at rest. Vzz is the tensor's principal value of largest size. A coupling is the size of eQVzz/h, for the isotope's tabulated quadrupole moment Q (Stone, IAEA, INDC(NDS)-0833, 2021).", "Spin–orbit coupling is left out, which can move the gradients at and beside Bi. In our tests it moved some heavy elements' by next to nothing, and Bi's in Bi₂Se₃ by over half.", "The remaining notes are on the crystal's structure and ground state.", "Without spin–orbit coupling, the gap in r²SCAN+rVV10 of a compound of Pb, Bi or Po can be far wider than the real one, as it is in PbTe and Bi₂Te₃.", "With spin–orbit coupling a gap in r²SCAN+rVV10 is usually too narrow, so it needn't be nearer the real one than the gap without."], "values": {"sites": {"Cs": {"Vzz_1e21_V_per_m2": 0.0}, "Li": {"Vzz_1e21_V_per_m2": 0.0}, "Bi": {"Vzz_1e21_V_per_m2": 0.0}, "Cl": {"Vzz_1e21_V_per_m2": 9.8, "asymmetry": 0.0, "Vzz_axis": "along ⟨100⟩ (along its bonds to Bi and Li)", "isotope": "35Cl", "quadrupole_coupling_size_MHz": 19.4, "highest_NQR_line_MHz": 9.68}}}, "structure": {"cell": {"a": 10.498}, "sites": [["Cs", "8c", 0.25, 0.25, 0.25], ["Li", "4a", 0, 0, 0], ["Bi", "4b", 0.5, 0.5, 0.5], ["Cl", "24e", 0.2432, 0, 0]], "relaxed_in": "r²SCAN+rVV10", "starting_structure": "a calculated one from the Materials Project"}, "ground_state": {"method": "r²SCAN+rVV10", "program": "dft", "energy_above_hull_meV_per_atom": 0, "magnetic_order": "none"}, "notes_on_the_results": {"notes": ["Among the atoms of Cl, Vzz lies along 3 different directions.", "By Löwdin's projections, Cl's p orbital along the axis of Vzz holds 1.73 electrons, and the two across it 1.89 each on average. These counts move charge from anions to cations, so they compare only between sites with like neighbours, and to about 0.03 electron. In our tests an imbalance of under 0.2 electron followed the gradient poorly."]}, "run_times": {"this_property": ["r²SCAN+rVV10 single point with electric field gradients (10 atoms, 5×5×5 k-mesh): 17 s on 4 vCPUs (Intel Xeon).", "r²SCAN+rVV10 single point (10 atoms, 5×5×5 k-mesh): 18 s on 4 vCPUs (Intel Xeon).", "Together these used 2.3 vCPU-minutes."]}}